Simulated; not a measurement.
{"formula": "AuTeI", "space_group": "P2_1/c", "property": "relaxed structure and ground state", "method": {"name": "PBE", "program": "VASP 6.6.1", "in_general": "The crystal is relaxed with density functional theory in VASP, a plane-wave PAW code, using PBE, a GGA functional, with spin. DFT starts from a learned potential's guess (PET-MAD or PET-OMat) where that lies near the starting structure, and from the starting structure too where the guess goes far. A few collinear magnetic orders are tried wherever a moment survives, and the relaxation keeps the starting symmetry unless such an order lowers it. All this is at 0 K, for perfectly ordered crystals, without zero-point energy, spin–orbit coupling, a Hubbard U or long-range dispersion forces. VASP gives the energies, forces and stresses, and our own optimiser moves the atoms and the cell, with the stress corrected for the finite cutoff.", "caveats": ["Spin–orbit coupling, which is left out, may narrow this gap. In our tests on 207 iodides, pooled over methods from PBE and r²SCAN to hybrids and G₀W₀, it took 0.2 eV off the gap in the median, and up to 0.5."]}, "values": {"volume_Å3_per_atom": 37.57, "density_g_per_cm3": 6.65, "formation_energy_eV_per_atom": -0.144, "band_gap_eV": 1.03, "least_direct_gap_eV": 1.08, "magnetic_order": "none"}, "structure": {"cell": {"a": 8.025, "b": 7.885, "c": 7.416, "beta": 106.1}, "sites": [["Au", "4e", 0.0421, 0.1329, 0.2683], ["Te", "4e", 0.1479, 0.6425, 0.988], ["I", "4e", 0.3075, 0.0619, 0.1184]], "relaxed_in": "PBE", "starting_structure": "a measured one from the Crystallography Open Database", "before_relaxation": {"space_group": "P2_1/c", "cell": {"a": 7.313, "b": 7.624, "c": 7.255, "beta": 106.26}, "sites": [["Au", "4e", 0.0346, 0.1395, 0.263], ["Te", "4e", 0.172, 0.6301, 0.991], ["I", "4e", 0.3242, 0.0857, 0.1108]]}}, "measured": ["Measured at an unlisted temperature: a = 7.313 Å, b = 7.624 Å, c = 7.255 Å and β = 106.26° (Fenner and Mootz, Journal of Solid State Chemistry, 1978; COD 1510182). The relaxed volume is 16.1% larger. In the measured cell, the relaxed fractional coordinates put every atom within 0.24 Å of its measured place."], "notes_on_the_results": {"notes": ["Relaxed AuTeI: space group P2_1/c, 12 atoms in the primitive cell, 37.57 Å³ per atom, 6.65 g/cm³", "Neighbours: Au has 3 Te (1 at 2.67, 1 at 2.71 and 1 at 2.73 Å) and 1 I at 2.72 Å [AuTe₃I square, angles 76 to 101°]. Te has 3 Au (1 at 2.67, 1 at 2.71 and 1 at 2.73 Å). I has 1 Au at 2.72 Å. The shortest Au–Au distance is 4.00 Å.", "The strongest bonds, judged by their lengths, form layers, and the shortest contact between those is I–I at 4.07 Å.", "DFT ends in this structure both from the starting structure and from a learned potential's guess.", "Formation energy: −0.144 eV per atom, from fcc Au (space group Fm-3m), trigonal Te (space group P3_121) and solid I₂ (space group Cmce).", "Magnetism: no moments survive from a start with parallel spins.", "Band gap (PBE): 1.03 eV, indirect, from a point near k = (0.07, 0.33, −0.22) to a point near k = (0, 0.38, 0). At their nearest, the two edges' k-points lie 0.19 Å⁻¹ apart. The least direct gap is 1.08 eV, at a point near k = (0.03, 0.39, 0.08). Spin–orbit coupling, which is left out, may narrow this gap. In our tests on 207 iodides, pooled over methods from PBE and r²SCAN to hybrids and G₀W₀, it took 0.2 eV off the gap in the median, and up to 0.5. Here k is in the reciprocal axes of the conventional cell."]}, "run_times": {"this_calculation": ["VASP, PBE single point, 2 runs (12 atoms, 16 k-points, spin-polarised, light settings): 51 to 52 s each on 16 vCPUs (AMD EPYC).", "The learned potential PET-OMat, finite-difference Hessian to precondition DFT's relaxation, 5 runs (12 atoms): 8 to 12 s each on 4 vCPUs (AMD EPYC), summing to 53 s.", "VASP, PBE relaxation, 5 runs (12 atoms): from 1.9 min (8 k-points, 4 steps) to 7.9 min (16 k-points, 9 steps) on 16 vCPUs, summing to 21 min.", "VASP, PBE single point with band energies (12 atoms, 3×3×3 k-mesh, bands at 220 k-points): 10 min on 16 vCPUs (Intel Xeon).", "Together these used 8.8 vCPU-hours."]}}